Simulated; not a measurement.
{"formula": "Ba4SrAu3", "space_group": "Cc", "property": "surface energy and work function", "of": {"face": "(1 0 2)", "terminations": ["Au, with Ba4SrAu2 at 0.18 Å beneath it as cut", "Ba4SrAu2, with Au at 0.18 Å beneath it as cut"]}, "method": {"name": "r²SCAN on a slab", "program": "dft", "known_error": "In our r²SCAN tests, work functions were 0.2 eV too low on average and up to 0.7 (37 faces of 16 crystals), and five elements' mean surface energies within 21% of measurement; compounds' are untested."}, "notes": ["The surface stress is rough: in our test on one face of a metal, it went from 0.8 to 1.9 N/m with the mesh and the thickness.", "The cut breaks 6.5 Ba–Au (3.24 to 3.36 Å) and 1.3 Sr–Au (3.16 to 3.17 Å) bonds per nm², for the two new faces together.", "The slab's two sides differ, so its energy and stress are their means, and any pair of numbers is in the order of the terminations.", "The slab is bare and stoichiometric. A learned potential (PET-OMat) chose its cut and starting positions, from which r²SCAN relaxed it, with its middle held. A reconstruction may have been missed, and no other thickness was tried.", "The values leave out spin–orbit coupling."], "values": {"mean_surface_energy_J_per_m2": 0.47, "work_function_eV": [2.49, 2.49], "mean_tensile_surface_stress_averaged_over_directions_N_per_m": 0.3, "outer_atoms_move_out_from_slab_middle_A": [{"Au": -0.27}, {"Ba": {"least": -0.17, "greatest": -0.04}, "Sr": -0.12, "Au": -0.16}]}, "structure": {"cell": {"a": 15.801, "b": 8.164, "c": 12.015, "beta": 112.52}, "sites": [["Ba", "4a", 0, 0.1612, 0], ["Ba", "4a", 0.0933, 0.3248, 0.7013], ["Ba", "4a", 0.1884, 0.164, 0.4066], ["Ba", "4a", 0.2905, 0.3322, 0.102], ["Sr", "4a", 0.3987, 0.1687, 0.8016], ["Au", "4a", 0.0896, 0.4994, 0.449], ["Au", "4a", 0.2057, 0.002, 0.6642], ["Au", "4a", 0.486, 0.4916, 0.7462]], "relaxed_in": "r²SCAN", "starting_structure": "a calculated one from the Alexandria database", "slab": {"atoms": 80, "thickness_A": 11.6, "surface_cell": {"a": 8.16, "b": 37.87, "gamma": 90.0}}}, "ground_state": {"method": "r²SCAN", "program": "dft", "energy_above_hull_meV_per_atom": 16, "magnetic_order": "none"}, "notes_on_the_results": {"notes": ["Relaxing forms new Au–Au bonds of 2.96 Å.", "Another cut of this face gives 0.5 J/m², as the mean of its two sides."]}, "run_times": {"this_property": ["The learned potential PET-OMat, first guess at the structure, which DFT may not use (16 atoms): 8 s on 4 vCPUs (AMD EPYC).", "The learned potential PET-OMat, screening and relaxations of candidate slabs, 3 runs (at most 112 atoms): from 42 s (1 face) to 6.2 min (18 faces) on 16 vCPUs (AMD EPYC), summing to 7.8 min.", "r²SCAN relaxation in a fixed cell, 5 runs (cell with vacuum): from 1.8 min (32 atoms, 15 k-points, 5 steps) to 16 min (80 atoms, 9 k-points, 7 steps) on 16 vCPUs, summing to 33 min.", "r²SCAN relaxation in a fixed cell (80 atoms, 9 k-points, cell with vacuum, 8 steps): 12 min on 32 vCPUs (Intel Xeon).", "r²SCAN single point, 9 runs: from 67 s (16 atoms, 315 k-points) to 12 min (80 atoms, 16 k-points, cell with vacuum) on 16 vCPUs, summing to 49 min.", "Together these used 30 vCPU-hours.", "These runs were for 6 cuts of its faces together."]}}